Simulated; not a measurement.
{"property": "adsorption energy", "adsorbate": "InEt2(hmds)", "adsorbate_name": "(bis(trimethylsilyl)amido)diethylindium", "adsorbate_formula": "C10H28InNSi2", "surface": "bare Cu(111)", "series": ["Adsorption of compounds of In on bare Cu(111), changing the ligands", "Adsorption of InEt2(hmds) on the metals, nitrides and oxides that meet in selective deposition, changing the surface"], "definition": "The energy of the slab with one adsorbate, less those of the relaxed clean slab and the free adsorbate, so that a negative one means binding. It has no zero-point, thermal or spin–orbit term.", "method": "Plane-wave PAW DFT, with a dipole correction and Gaussian smearing of 0.2 eV, extrapolated to none. r²SCAN+rVV10 relaxed the slabs at a cutoff of 570 eV with a shifted 2×2 mesh, and their energies are single points with a shifted 3×3 mesh. rev-vdW-DF2 and vdW-DF2 each relaxed the lowest structure and its references again, with no search of its own (so a looser form may be lower in it) and with the slab scaled to its own lattice, at 510 eV (570 for vdW-DF2). The free adsorbate is in a box, at Γ with 0.01 eV of smearing, relaxed from a conformer that the learned potential OrbMol chose. The DFT code's cutoffs are the middle of a smooth edge, and its single points have its search for lower electronic states. The slab's runs have no spin.", "slab": "The slab was cut from the bulk crystal, with 4 atomic layers. The lowest 2 are held at the bulk's places. Its pattern was then repeated in a wider cell. Its cell has 108 Cu, and one adsorbate on one side, which is 0.67 per nm².", "search": "The learned potential PET-MAD with D3 and another learned potential proposed poses from 240 starts and 48 further moves. DFT took a few steps in 10 trials, and went on to relax 5. The search was for the whole molecule, and didn't look for its reactions, whose products may lie much lower. Starts were put in contact, so a barrier may lie between the gas and a structure here.", "known_errors": "Against 16 measured energies of NH₃ and small organic molecules on Cu, Ag, Au and Pt, r²SCAN+rVV10 failed our check. It missed them by 0.22 eV on average (31% of their mean), always binding too strongly, and changes between like cases by 0.22 eV (42%). The other methods' errors in the energies were 11% in rev-vdW-DF2, 34% in vdW-DF2 and 55% in RPBE (4 cases). None of those adsorbates had In or Si. Against the RPA on its own structures, on Cu, Ru, Mo and TiN, r²SCAN+rVV10 bound molecules more strongly by 0.42 eV on average (44%, in 38 cases), and atoms and radicals by 0.45 eV (12%, in 17). rev-vdW-DF2 did so by 21% and 13%. In 70 random cases, two searches that were at least as thorough as this one differed by over 0.05 eV in five (by up to 1.2 eV, or about 50%), and in a sixth only one of them found a minimum with the molecule whole. So a lower structure is missed in a few per cent or more. In 25 cases, 1.3 to 2 times the area moved the energy by 0.02 eV on average (1%), and 0.19 at most. On ten metallic faces two more held layers moved CO's and O's energies by 0.06 eV on average (2%), and by 0.13 at most.", "adsorption_energy_eV": {"r²SCAN+rVV10": -1.77, "rev-vdW-DF2": -1.3, "vdW-DF2": -0.76}, "agreement": "The 3 functionals agree on the sign. They span 1.01 eV, or 57% of r²SCAN+rVV10's value.", "log10_of_the_desorption_rate_per_s": {"about": "Only an estimate, which takes the binding energy for the barrier. Its prefactor of 1e16 per second is assumed, and could be off by two or three powers of ten. Each 0.1 eV of error in the energy is about another, and r²SCAN+rVV10 mostly binds too strongly, so the true rate is probably higher, and may lie outside the range. A reaction may come first.", "150 °C": {"r²SCAN+rVV10": -5, "range_over_the_functionals": [-5, 7]}, "300 °C": {"r²SCAN+rVV10": 0, "range_over_the_functionals": [0, 9]}}, "in_r²SCAN+rVV10": {"geometry": {"about": "A bond here is a distance within 0.4 Å of the sum of two covalent radii, or 0.3 Å with H.", "binding": "Its In is bonded to 3 Cu of the surface; its N is bonded to 1 Cu of the surface.", "bonds_to_the_surface": {"adsorbate In (which had bonds to 2 C and 1 N) to surface Cu": {"ang": [2.72, 2.77, 3.08], "bond_index_ICOBI": [0.25, 0.23, 0.13]}, "adsorbate N (which had bonds to 1 In and 2 Si) to surface Cu": {"ang": [2.12], "bond_index_ICOBI": [0.21]}}, "height_of_its_lowest_In_over_the_outermost_Cu_ang": 2.4, "its_most_changed_bonds_free_and_adsorbed_ang": {"In–N": [[2.121, 2.329]], "Si–N": [[1.706, 1.769], [1.706, 1.769]], "In–C": [[2.17, 2.23], [2.17, 2.216]]}, "largest_move_in_the_slab_but_for_H_ang": {"Cu": 0.58}, "shortest_distance_to_its_periodic_images_ang": 5.03}, "parts_of_the_energy_eV": {"straining_the_slab": 0.47, "straining_the_adsorbate": 1.38, "between_its_periodic_images_without_the_slab": -0.02, "joining_the_two_in_those_shapes": -3.6}, "rVV10's_term_within_the_whole_eV": -1.2, "bader_charges_e": {"net_on_the_adsorbate's_atoms": -0.21, "at_its_closest_bonds_before_and_after": {"adsorbate N (which had bonds to 1 In and 2 Si)": [-2.21, -2.09], "adsorbate In (which had bonds to 2 C and 1 N)": [1.33, 1.08], "surface Cu": [-0.03, -0.1]}}, "dipole_of_the_free_adsorbate_debye": 1.72, "work_function_clean_and_covered_eV": [4.94, 4.29], "d_band_centre_of_the_clean_site_from_the_fermi_level_eV": {"Cu": -2.6}, "other_relaxed_structures": [{"binding": "Its H is near enough to the surface's Cu for a long or partial bond.", "closest_bonds": ["adsorbate H (which had bonds to 1 C) to surface Cu, 2.16 Å"], "energy_from_the_same_zero_eV": -1.16}], "structure": {"about": "In Å, from the slab's nearest atom, with z along the outward normal.", "cell_ang": [[13.081, 0.0, 0.0], [-6.541, 11.329, 0.0], [0.0, 0.0, 30.0]], "adsorbate": ["In 1.15 2.15 1.83", "C 0.00 3.85 4.21", "C 0.11 3.90 2.70", "H -0.35 4.80 4.63", "H -0.70 3.08 4.54", "H 0.96 3.63 4.69", "H -0.85 4.07 2.21", "H 0.77 4.72 2.38", "C 3.66 3.52 2.94", "C 3.21 2.09 2.67", "H 3.03 4.03 3.67", "H 3.65 4.13 2.03", "H 4.69 3.56 3.32", "H 3.20 1.49 3.58", "H 3.89 1.61 1.96", "C 1.47 -0.32 4.73", "Si 1.05 -0.99 3.01", "C 0.27 -2.68 3.18", "C 2.70 -1.32 2.20", "N 0.02 0.13 2.12", "Si -1.61 0.21 2.80", "C -2.53 1.78 2.36", "C -2.66 -1.29 2.33", "C -1.66 0.19 4.69", "H 2.52 -0.53 4.96", "H 0.86 -0.79 5.51", "H 1.32 0.76 4.81", "H 0.98 -3.36 3.66", "H -0.65 -2.69 3.78", "H 0.03 -3.11 2.20", "H 3.24 -0.43 1.87", "H 3.35 -1.85 2.91", "H 2.59 -2.01 1.34", "H -2.26 2.22 1.39", "H -3.61 1.58 2.34", "H -2.35 2.56 3.10", "H -2.87 -1.92 3.19", "H -3.63 -0.99 1.91", "H -2.17 -1.94 1.59", "H -1.06 0.97 5.16", "H -2.70 0.37 4.96", "H -1.37 -0.77 5.12"], "nearest_atoms_of_the_slab": ["Cu 0.00 0.00 0.00", "Cu 2.17 -1.27 -0.60", "Cu -2.19 1.26 -0.61", "Cu -2.18 -1.26 -0.58", "Cu -2.19 3.79 -0.62", "Cu 2.17 -3.80 -0.61", "Cu 4.37 -2.53 -0.61", "Cu 0.00 2.53 -0.61", "Cu 4.37 2.52 -0.59", "Cu 4.37 0.00 -0.62", "Cu 2.17 1.27 -0.59", "Cu -4.38 0.00 -0.61", "Cu 0.00 -2.52 -0.58", "Cu 4.35 5.03 -0.58", "Cu -2.19 -3.79 -0.60", "Cu -4.38 2.52 -0.60", "Cu 2.17 3.77 -0.58", "Cu -4.38 -2.53 -0.60", "Cu -0.01 5.04 -0.58", "Cu -0.01 -5.04 -0.58", "Cu 2.17 6.29 -0.59", "Cu 6.54 1.26 -0.58", "Cu -2.19 6.29 -0.58", "Cu -6.55 -1.26 -0.59"]}}, "as_the_other_functionals_relaxed_it": {"rev-vdW-DF2": {"lattice_longer_by_percent": 1.3, "binding": "Its In is bonded to 2 Cu of the surface; its N is bonded to 1 Cu of the surface.", "bond_from_its_In_to_Cu_ang": 2.79}, "vdW-DF2": {"lattice_longer_by_percent": 5.4, "binding": "Its N is bonded to 1 Cu of the surface; its In is bonded to 1 Cu of the surface. Within the slab 3 Cu–Cu bonds opened.", "bond_from_its_N_to_Cu_ang": 2.13}}, "orbital_levels_from_the_vacuum_eV": {"about": "An empty level within 1.2 eV of the vacuum is left out.", "r²SCAN+rVV10": {"free_adsorbate": {"highest_filled": -5.23}}}, "runs_below": "They are those on the slab with its adsorbate, and any that ran out of memory. The references' had like inputs, and are left out with their warnings. The first steps were stopped after six on purpose, which the DFT code can call a failure.", "run_times": ["relaxations with a learned potential, and not DFT (150 atoms): 77 s on one shared H100.", "search for poses with the learned potential PET-MAD-S 1.6.0 and D3 (150 atoms): 4,113 s on 16 vCPUs (AMD EPYC).", "r²SCAN+rVV10 first steps from several poses in the DFT code, 3 runs (150 atoms): 1,583 to 3,425 s each on 8 vCPUs (AMD EPYC).", "r²SCAN+rVV10 relaxation, 5 runs (150 atoms): 860 to 2,495 s each on 8 vCPUs (AMD EPYC).", "r²SCAN+rVV10 single point, 2 runs (150 atoms): 673 to 1,194 s each on 16 vCPUs (AMD EPYC).", "rev-vdW-DF2 relaxation (150 atoms): 1,294 s on 8 vCPUs (AMD EPYC).", "rev-vdW-DF2 single point (150 atoms): 72 s on 32 vCPUs (AMD EPYC).", "run in the DFT code that needed more memory: 237 s on 8 vCPUs (AMD EPYC).", "vdW-DF2 relaxation (150 atoms): 593 s on 16 vCPUs (AMD EPYC).", "vdW-DF2 single point (150 atoms): 197 s on 32 vCPUs (Intel Xeon)."]}